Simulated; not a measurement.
{"material": "amorphous La₆₁Zr₃₉ oxide", "nominal_atomic_percent": {"La": 22.63, "O": 62.89, "Zr": 14.47}, "how_its_cells_were_made": "The learned potential PET-MAD-S 1.6 cooled 6 melts of about 97 atoms (starting temperature 3900 to 4500 K) at 87 to 300 K/ps, with its pressure corrected to DFT's, to 45% of their starting temperature, and then to 300 K in a few ps. VASP, in r²SCAN+rVV10 without spin, then relaxed each glass's atoms and volume at 0 K. Springs kept the hot anions from pairing. So fast a quench leaves more disorder than a real glass has, and the composition may really crystallise or unmix.", "cell": "Number 2 of 6. One cell's values scatter about the glass's.", "atoms_in_the_cell": {"La": 22, "O": 61, "Zr": 14}, "structure": {"method": "A learned potential's quench, last relaxed in r²SCAN+rVV10 by our DFT code.", "cubic_cell_side_angstrom": 11.377, "positions_angstrom": {"La": [[1.38, 1.95, 5.8], [11.12, 0.27, 8.9], [3.42, 11.09, 8.19], [7.59, 6.25, 0.6], [2.25, 4.05, 2.81], [5.45, 3.61, 8.82], [9.78, 7.15, 8.87], [0.6, 9.44, 0.01], [6.0, 7.73, 8.96], [3.06, 11.02, 3.57], [6.39, 1.43, 1.41], [0.43, 5.67, 6.09], [5.86, 1.56, 5.61], [8.15, 9.6, 2.8], [2.91, 1.65, 0.38], [0.3, 5.61, 0.25], [9.08, 3.32, 3.41], [8.87, 2.99, 10.68], [1.99, 7.52, 8.73], [0.28, 9.34, 5.61], [1.66, 3.71, 9.22], [4.84, 9.73, 0.35]], "O": [[4.46, 0.24, 1.82], [2.2, 4.15, 5.22], [7.0, 5.56, 3.96], [3.85, 0.03, 10.42], [9.76, 2.23, 1.35], [8.84, 0.54, 10.01], [0.78, 7.22, 4.23], [9.41, 5.3, 10.72], [4.27, 3.12, 2.02], [1.5, 9.95, 9.12], [5.34, 1.27, 7.96], [5.52, 3.84, 6.26], [5.41, 6.75, 6.1], [10.09, 9.59, 9.7], [10.08, 1.08, 3.68], [1.14, 9.76, 3.42], [11.37, 7.78, 7.24], [6.17, 8.36, 2.0], [7.79, 2.68, 8.38], [5.92, 5.6, 10.1], [9.34, 9.76, 5.09], [9.97, 10.43, 1.17], [7.06, 8.16, 4.56], [5.43, 5.87, 1.62], [5.41, 9.98, 6.17], [10.85, 3.47, 5.85], [6.64, 10.2, 9.61], [1.35, 3.53, 0.44], [8.47, 2.35, 5.7], [1.48, 1.42, 2.68], [6.57, 1.98, 10.55], [7.45, 3.94, 1.49], [7.97, 11.31, 7.14], [3.4, 4.51, 7.86], [2.71, 9.24, 1.32], [2.62, 6.1, 1.68], [7.79, 7.96, 7.2], [3.87, 8.26, 3.89], [4.3, 5.28, 3.89], [10.49, 2.69, 8.84], [8.55, 5.27, 7.25], [10.99, 0.28, 6.44], [2.32, 5.81, 10.3], [10.84, 4.91, 2.67], [0.3, 7.6, 1.67], [8.93, 7.46, 2.12], [7.35, 11.21, 4.49], [3.9, 3.66, 10.57], [9.52, 6.39, 4.95], [1.79, 1.53, 8.05], [0.66, 0.56, 11.37], [7.19, 10.7, 0.96], [0.26, 5.3, 8.34], [3.55, 1.26, 5.17], [2.56, 9.92, 5.97], [4.04, 8.66, 8.09], [4.35, 7.62, 10.69], [2.71, 6.84, 6.39], [0.19, 7.47, 10.27], [6.7, 2.53, 3.55], [7.92, 8.02, 10.44]], "Zr": [[11.04, 0.81, 1.77], [4.05, 5.69, 11.3], [7.35, 9.63, 6.05], [10.44, 6.76, 3.16], [7.65, 6.38, 5.77], [5.56, 7.17, 3.42], [8.48, 10.03, 10.78], [3.96, 5.08, 6.0], [3.94, 8.45, 6.06], [7.05, 0.71, 8.91], [9.25, 0.49, 5.39], [5.76, 4.2, 2.86], [9.36, 3.41, 7.29], [2.06, 7.91, 2.67]]}}, "density": {"method": "The volume that VASP's r²SCAN+rVV10 gave after the learned potential's quench.", "known_error": "It was 4% from the measured density (root mean square) in 45 oxide glasses and dense films.", "g_per_cm3": 5.99}, "thermal_conductivity": {"method": "Calculated by the harmonic theory of Allen and Feldman, in r²SCAN+rVV10 without spin, by our plane-wave PAW DFT code. That relaxed the cell's atoms again at its volume, to 0.003 eV/Å, and found its force constants by perturbation theory, at 500 eV and Γ. They were interpolated to 4×4×4 wavevectors, with the long-ranged forces of the Born charges. A mode's diffusivity sums its couplings to the others by the heat flux, and we gave that sum's delta function a Gaussian's standard deviation of 0.95 meV, which is four spacings of the lower half of the modes. The modes have Bose–Einstein statistics, and the structure is frozen at every temperature. Anharmonicity, the long free paths of sound waves, any electrons' heat and a film's interfaces are left out.", "known_error": "It usually reads low, and it failed its check on films. For about 55 bulk oxide glasses at room temperature, it gave a median 0.8 of the measured value, and 0.65 to 1.1 for eight in ten. About a quarter of those were measured as diffusivities, which we multiplied by our own heat capacities. For 19 oxide and nitride films the median was 0.8 too, but that range was 0.5 to 1.6, and it predicted the changes between one laboratory's films no better than assuming none. In–Zn and In–Ga–Zn oxides read 0.45 to 0.75, and no oxide of Hf or Zr could be checked. Other temperatures are nearly unchecked, and the cold values can be much lower still, as Si₃N₄'s was at 100 K.", "cautions": ["Some of these results are doubtful; see the notes after them."], "at_300_k_w_per_m_k": 0.821, "along_x_y_and_z_at_300_k_w_per_m_k": [0.762, 0.874, 0.827], "by_temperature_w_per_m_k": {"100 K": 0.456, "150 K": 0.607, "200 K": 0.709, "250 K": 0.776, "300 K": 0.821, "400 K": 0.874, "500 K": 0.903, "600 K": 0.919}, "notes_on_the_results": {"cautions": ["In this cell, the Bragg reflections are near or over our limit for a glass, so there may be some crystalline order."]}}, "dielectric_response": {"method": "Perturbation theory in r²SCAN+rVV10 by our DFT code, on a shifted 2×2×2 mesh, with the ions' part from the harmonic modes at Γ. One soft mode can dominate that part in a cell.", "known_error": "These weren't themselves checked against measurements. In 356 oxide cells both constants were a median 2% above those of a method in VASP, whose static constant erred by about 25% against measured oxides. That one was 1.6 to 1.8 times too high for five of nine films with much La or Zr, and only 0.4 to 0.6 of the four highest measured constants, those of Nb₂O₅, SrTa₂O₆, LaLuO₃ and a bismuth borate.", "electronic_dielectric_constant": 4.41, "static_dielectric_constant": 26.6, "mean_born_charges_e": {"La": 4.18, "O": -2.65, "Zr": 4.96}}, "notes_on_the_results": {"remarks": ["3 of the 6 melts showed Bragg peaks at first, and ended amorphous only when cooled again, faster."]}, "run_times": ["r²SCAN+rVV10 relaxation, perturbation theory with a field and Allen–Feldman sums in our DFT code (97 atoms): 716 s on 16 vCPUs (AMD EPYC)."]}